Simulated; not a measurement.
{"formula": "BiRuO4", "space_group": "C2/c", "property": "effective masses", "method": {"name": "r²SCAN without spin–orbit coupling or phonons, as the bare bands' conductivity masses, averaged over each edge's carriers at 300 K", "program": "The DFT code and BoltzTraP2 26.3.1", "known_error": "We have no test on magnets, whose masses depend strongly on the functional."}, "notes": ["A carrier's mass is the harmonic mean over directions.", "The distance to the next band is the least at one k-point, among the states within 0.1 eV of the edge.", "Spin–orbit coupling on its heavy atoms can change the masses markedly.", "The moments are held in their order, which a real crystal may have lost at 300 K. Another order, even of nearly the same energy, can halve or double a heavy mass.", "Coordinates of k are in the reciprocal axes of the conventional cell.", "The remaining notes are on the crystal's structure and ground state.", "The magnetic orders were compared without spin–orbit coupling, which is strong on Ru, and can change which is lowest.", "r²SCAN can choose the wrong magnetic order, or give one to a crystal that really has none."], "caution": "Some of these results are doubtful; see the notes after them.", "structure": {"cell": {"a": 11.837, "b": 4.838, "c": 5.386, "beta": 105.18}, "sites": [["Bi", "4e", 0, 0.2546, 0.25], ["Ru", "4c", 0.25, 0.25, 0], ["O", "8f", 0.0964, 0.4055, 0.9605], ["O", "8f", 0.1914, 0.0446, 0.6802]], "relaxed_in": "r²SCAN", "starting_structure": "a calculated one from the Open Quantum Materials Database"}, "values": {"electron_mass_mₑ": 1.1, "electron_masses_by_direction_mₑ": {"at 15° from c": 0.68, "along b": 1.2, "at 15° from the normal to the bc plane": 2.3}, "electron_density_of_states_mass_mₑ": 1.4, "effective_density_of_conduction_states_at_300_K_per_cm3": 4.3e+19, "conduction_bottom_at": "zone-boundary point k = (1, 0, 0)", "distance_to_the_next_conduction_band_of_its_spin_eV": 0.5, "hole_mass_mₑ": 0.51, "hole_masses_by_direction_mₑ": {"at 8° from a": 0.27, "along b": 0.84, "at 8° from the normal to the ab plane": 1.0}, "hole_density_of_states_mass_mₑ": 0.62, "effective_density_of_valence_states_at_300_K_per_cm3": 1.2e+19, "valence_top_at": "zone-boundary point k = (0.5, 0.5, 0)", "distance_to_the_next_valence_band_of_its_spin_eV": 0.51}, "ground_state": {"method": "r²SCAN", "program": "dft", "energy_above_hull_meV_per_atom": 0, "magnetic_order": "antiferromagnetic"}, "notes_on_the_results": {"notes": ["The gap of these bands, 0.31 eV, is well under HSE06's, 1.20, but HSE06 can overstate the gaps of such compounds, so either may be the nearer.", "The real crystal may be a metal, without these band edges.", "The remaining notes are on the crystal's structure and ground state.", "Without a U, the gap in r²SCAN of a compound with moments on an open d shell can be several times too narrow."]}, "run_times": {"this_property": ["r²SCAN single point with band energies, 5 runs (12 atoms, 280 k-points, spin-polarised): from 18 s (bands at 182 k-points) to 27 s (bands at 320 k-points) on 16 vCPUs (AMD EPYC), summing to 2.0 min.", "BoltzTraP2, band interpolation and Boltzmann transport (12 atoms, 6 bands, 714 irreducible k-points): 14 s on 4 vCPUs (AMD EPYC).", "Together these used 33 vCPU-minutes."]}}